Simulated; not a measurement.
{"formula": "RbCdF3", "space_group": "R-3c", "property": "band gap", "method": {"name": "HSE06, without phonons or spin–orbit coupling, but for the values that name the coupling", "program": "dft"}, "structure": {"cell": {"a": 6.252, "c": 15.18}, "sites": [["Rb", "6a", 0, 0, 0.25], ["Cd", "6b", 0, 0, 0], ["F", "18e", 0.4673, 0, 0.25]], "relaxed_in": "r²SCAN", "starting_structure": "a calculated one from the Alexandria database"}, "values": {"band_gap_eV": 5.28, "gap_type": "direct", "valence_top_at": "Γ", "conduction_bottom_at": "Γ", "least_direct_gap_eV": 5.28, "band_gap_with_spin_orbit_eV": 5.27}, "ground_state": {"method": "r²SCAN", "program": "dft", "energy_above_hull_meV_per_atom": 0, "band_gap_eV": 4.0, "magnetic_order": "none"}, "notes_on_the_results": {"notes": ["The gap with spin–orbit coupling is HSE06's, less the 0.01 eV that the coupling takes from the gap in r²SCAN on this structure."], "on_the_method": {"known_error": "In our tests on ten ionic halides to which it gave 4 to 6 eV, HSE06 was 1.1 to 2.6 eV narrower than the measured band gap."}}, "run_times": {"this_property": ["HSE06 single point with band energies (10 atoms, 3×3×3 k-mesh, bands at 1 k-point): 11 s on 16 vCPUs (Intel Xeon).", "r²SCAN+SOC single point with band energies (10 atoms, 4×4×4 k-mesh, with a search for the band edges over many further k-points): 13 s on 16 vCPUs (Intel Xeon).", "Together these used 6.4 vCPU-minutes.", "Of these, the runs added for a study of the band edges with spin–orbit coupling (methods run: r²SCAN+SOC) used 3.5 vCPU-minutes.", "A calculation may also rest on runs that weren't added for it."]}}